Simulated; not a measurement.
{"reaction": "ZrCl4(C2H4) → ZrCl4 + C2H4", "what": "Loss of C2H4 from tetrachloro(ethylene)zirconium as a neutral molecule, in the gas", "ligands": {"C2H4": "ethylene"}, "about": "Each species is calculated as one uncharged molecule in vacuum, in its lowest form found, whatever its form in a real solid, liquid or vapour. Molecules are chosen to fill series, and some have never been made.", "series": ["Loss of C2H4 from MCl4(C2H4) as a neutral molecule, in the gas", "Loss of L from ZrCl4L as a neutral molecule, in the gas", "Loss of C2H4 from Zr(C2H4)Z4 as a neutral molecule, in the gas"], "method": {"program": "The DFT code, in Gaussian basis sets, with all electrons and scalar relativity (X2C).", "structures": "Shapes, conformers and spins were searched with the learned potential OrbMol-v2. The lowest few of each spin were then relaxed in PBE0-D3(BJ), which also gave the harmonic vibrations. That used x2c-TZVPPall on C and H, and the energies' basis on other atoms.", "energies": "Single points on those structures, each with a search for lower electronic states, in x2c-TZVPPall (quadruple zeta from K on) with added diffuse functions, and with no counterpoise correction. Open shells are unrestricted, and so is a singlet where that lowers it. Each species has the spin that is lowest in ωB97M-V, which is the main method. ωB97M(2) is a double hybrid.", "CCSD(T)": "On restricted Hartree–Fock orbitals, in x2c-TZVPPall, plus MP2's change on going to x2c-QZVPPall with added diffuse functions. Hf to Hg instead have cc-pwCVTZ-PP and cc-pwCVQZ-PP, with core potentials. The valence is correlated, with any shells just under it, and the rest is frozen. It isn't extrapolated to a complete basis.", "thermal_terms": "An ideal gas at 1 bar, of rigid rotors with PBE0-D3(BJ)'s unscaled harmonic vibrations. The entropy of modes under about 100 cm⁻¹ is damped by Grimme's formula. Only one conformer counts, so entropies and free energies of floppy molecules are rough. All the methods share these terms, and the spin–orbit shift.", "charges_and_bond_orders": "Intrinsic charges and spin populations come from the DFT code's own form of intrinsic atomic orbitals, and bond orders are Wiberg–Mayer indices in similar orbitals.", "spin_orbit_coupling": "Its shift is that of self-consistent two-component PBE0, in a triple-zeta basis with spin–orbit core potentials on heavy atoms. A light degenerate radical has its first-order lowering instead, and a free F, Cl or Br atom has its hydride's shift plus that lowering (an atom's from the DFT code's built-in PBE atom)."}, "check_against_measurements": "This reaction counts as unchecked, as the check had too few cases like it. On 25 measured binding enthalpies of neutral ligands (mostly CO on transition metals, and amines and ethers on group 13), ωB97M-V is off by a mean of 13 kJ/mol (12%), and misses the marks that were set beforehand.", "check_of_the_search": "Of 139 random reactions that were searched again, with 2.5 times the effort and other random starts, 0 of 263 species and 2 of 32 saddles came out over 4 kJ/mol lower. The largest fall in a barrier was 41 kJ/mol (13%). The reaction enthalpies moved by a mean of 0.1 kJ/mol (0.04%). That leaves out 1 whose repeat hadn't ended.", "products_less_reactants": {"enthalpy_at_298_K_kJ_per_mol": {"ωB97M-V": 21.0, "PBE0-D3(BJ)": 20.8, "r²SCAN-D4": 18.1, "ωB97M(2)": 19.4, "CCSD(T)": 18.1}, "agreement": "The 5 values agree on its sign. They span 3 kJ/mol, or 14% of ωB97M-V's.", "its_parts_kJ_per_mol": {"ωB97M-V electronic energy": 27.2, "spin–orbit shift": 0.0, "PBE0-D3(BJ) zero-point energy": -5.9, "heating to 298 K": -0.3}, "PBE0-D3(BJ)_entropy_at_298_K_J_per_mol_K": 125, "ωB97M-V_Gibbs_energy_at_1_bar_kJ_per_mol": {"298 K": -16, "500 K": -43, "700 K": -68}, "D3(BJ)_dispersion's_part_of_PBE0's_value_kJ_per_mol": 16.1}, "the_broken_bond_in_PBE0-D3(BJ)": {"ligand": "C2H4", "binds": "by 2 of its 2 possible donor atoms", "distances_Å": {"Zr–C": [3.103, 3.105]}, "sum_of_those_bonds'_orders": 0.16, "ligand's_intrinsic_charge_e": 0.06, "ligand's_Bader_charge_e": 0.04, "electronic_energy_to_part_the_unrelaxed_fragments_kJ_per_mol": 47, "their_relaxation_afterwards_kJ_per_mol": {"the rest": -19, "the ligand": 0}}, "ceilings_on_the_rate": {"method": "A rough ceiling, as no path was searched: the equilibrium constant, times the rate at which the two products would rejoin if every collision of hard spheres 5 Å across did so, and at most kT/h. A barrier to rejoining, a change of spin or the need to line up makes the real rate lower, perhaps by powers of ten. It's the forward rate alone, in the high-pressure limit, so a small molecule at a reactor's pressure can be far slower, and a surface far faster. The rates aren't checked against measurements, and an error of 10 kJ/mol changes one 8-fold at 300 °C. The methods share their entropies, whose error can be tenfold too, and isn't in the spread.", "200 °C": "In every method it's at the cap that kT/h sets, 10^13.0 per s, so the energies don't limit it.", "300 °C": "In every method it's at the cap that kT/h sets, 10^13.1 per s, so the energies don't limit it.", "400 °C": "In every method it's at the cap that kT/h sets, 10^13.1 per s, so the energies don't limit it."}, "species": [{"species": "ZrCl4(C2H4)", "name": "tetrachloro(ethylene)zirconium", "formula": "C2H4Cl4Zr", "spin": "singlet", "starts_relaxed": {"by the learned potential": 40, "by DFT, until clearly higher": 2}, "in_PBE0-D3(BJ)": {"bonds_to_the_centre": [{"ligand": "Cl", "count": 3, "distances_Å": {"Zr–Cl": 2.336}, "bond_order": 1.01, "relaxed_force_constant_N_per_m": 223, "ligand's_intrinsic_charge_e": -0.34}, {"ligand": "Cl", "count": 1, "distances_Å": {"Zr–Cl": 2.318}, "bond_order": 1.1, "relaxed_force_constant_N_per_m": 241, "ligand's_intrinsic_charge_e": -0.29}, {"ligand": "C2H4", "count": 1, "binds": "by 2 of its 2 possible donor atoms", "distances_Å": {"Zr–C": [3.103, 3.105]}, "sum_of_those_bonds'_orders": 0.16, "ligand's_intrinsic_charge_e": 0.06}], "angles_degrees": {"C2H4–Zr–Cl": [77, 82, 176], "Cl–Zr–Cl": [99, 100, 116, 118]}, "centre's_charge_e": {"intrinsic": 1.26, "Bader": 2.38}, "dipole_moment_D": 2.88, "highest_filled_level_eV": -8.72, "orbital_gap_eV": 6.06, "zero_point_energy_kJ_per_mol": 153.0, "entropy_at_298_K_J_per_mol_K": 458, "strongest_harmonic_infrared_bands_[cm⁻¹,km/mol]": [[361, 8], [402, 127], [413, 231], [1024, 135], [1467, 13]], "atoms_Å": "Zr 0.000 0.000 0.000; Cl 2.062 -0.952 -0.547; Cl -0.704 0.692 -2.097; Cl -1.762 -1.447 0.538; Cl 0.097 2.056 1.104; C 0.423 -0.510 3.033; C 1.088 -1.520 2.477; H -0.654 -0.534 3.146; H 0.937 0.358 3.425; H 2.168 -1.511 2.396; H 0.578 -2.406 2.116"}}, {"species": "ZrCl4", "name": "zirconium tetrachloride", "formula": "Cl4Zr", "spin": "singlet", "starts_relaxed": {"by the learned potential": 16, "by DFT, until clearly higher": 3}, "in_PBE0-D3(BJ)": {"bonds_to_the_centre": [{"ligand": "Cl", "count": 4, "distances_Å": {"Zr–Cl": 2.316}, "bond_order": 1.06, "relaxed_force_constant_N_per_m": 249, "ligand's_intrinsic_charge_e": -0.32}], "angles_degrees": {"Cl–Zr–Cl": [109, 110]}, "centre's_charge_e": {"intrinsic": 1.26, "Bader": 2.37}, "dipole_moment_D": 0.0, "highest_filled_level_eV": -9.71, "orbital_gap_eV": 7.02, "zero_point_energy_kJ_per_mol": 13.0, "entropy_at_298_K_J_per_mol_K": 363, "strongest_harmonic_infrared_bands_[cm⁻¹,km/mol]": [[105, 8], [427, 352]], "atoms_Å": "Zr 0.000 0.000 0.000; Cl 0.553 -2.246 0.125; Cl 0.096 0.698 -2.206; Cl 1.498 1.234 1.263; Cl -2.144 0.314 0.816"}}, {"species": "C2H4", "name": "ethylene", "formula": "C2H4", "smiles": "C=C", "spin": "singlet"}], "run_times": ["search over shapes, conformers and spins, with the learned potential OrbMol-v2, 3 runs (5 to 11 atoms): 14 to 62 s each on 4 vCPUs (AMD EPYC).", "PBE0-D3(BJ) relaxations and vibrations, in the DFT code (11 atoms): 206 s on 8 vCPUs (AMD EPYC).", "single points in four functionals, with PBE0's charges and bond orders, in the DFT code (11 atoms): 114 s on 8 vCPUs (AMD EPYC).", "PBE0-D3(BJ) relaxations and vibrations, in the DFT code, 2 runs (5 to 6 atoms): 10 to 208 s each on 4 vCPUs (AMD EPYC).", "single points in four functionals, with PBE0's charges and bond orders, in the DFT code, 2 runs (5 to 6 atoms): 17 to 40 s each on 4 vCPUs (AMD EPYC).", "PBE0 single points without and with spin–orbit coupling, in the DFT code, 3 runs (5 to 11 atoms): 3 to 22 s each on 4 vCPUs (AMD EPYC).", "CCSD(T) in a triple-zeta basis, and MP2 in a quadruple-zeta one, in the DFT code (11 atoms): 152 s on 16 vCPUs (AMD EPYC).", "CCSD(T) in a triple-zeta basis, and MP2 in a quadruple-zeta one, in the DFT code (5 atoms): 30 s on 8 vCPUs (AMD EPYC).", "CCSD(T) in a triple-zeta basis, and MP2 in a quadruple-zeta one, in the DFT code (6 atoms): 5 s on 4 vCPUs (AMD EPYC).", "PBE0-D3(BJ) single points of the two unrelaxed fragments, in the DFT code (5 atoms): 11 s on 4 vCPUs (AMD EPYC)."]}